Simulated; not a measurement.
{"material": "amorphous Zn₇₅In₁₇Sn₈ oxide", "nominal_atomic_percent": {"In": 7.85, "O": 53.81, "Sn": 3.7, "Zn": 34.64}, "how_its_cells_were_made": "The learned potential PET-MAD-S 1.6 cooled 6 melts of about 101 atoms (starting temperature 2400 to 3000 K) at 54 to 200 K/ps, with its pressure corrected to DFT's, to 45% of their starting temperature, and then to 300 K in a few ps. VASP, in r²SCAN+rVV10 without spin, then relaxed each glass's atoms and volume at 0 K. Springs kept the hot anions from pairing. So fast a quench leaves more disorder than a real glass has, and the composition may really crystallise or unmix.", "cell": "Number 5 of 6. One cell's values scatter about the glass's.", "atoms_in_the_cell": {"In": 8, "O": 55, "Sn": 4, "Zn": 35}, "structure": {"method": "A learned potential's quench, last relaxed in r²SCAN+rVV10 by our DFT code.", "cubic_cell_side_angstrom": 10.805, "positions_angstrom": {"In": [[10.35, 7.78, 1.81], [8.79, 6.15, 9.69], [8.49, 2.11, 4.65], [7.52, 9.22, 10.21], [5.67, 2.13, 3.21], [3.05, 7.22, 1.09], [7.29, 7.16, 1.78], [6.35, 7.69, 7.02]], "O": [[6.44, 0.16, 9.73], [4.84, 8.74, 8.32], [1.68, 6.0, 4.71], [4.55, 3.84, 2.37], [0.46, 2.52, 8.79], [2.75, 3.23, 10.14], [6.38, 0.52, 6.99], [4.84, 6.3, 7.7], [8.48, 4.51, 8.25], [10.05, 0.8, 3.78], [8.03, 8.99, 6.39], [3.88, 6.9, 3.01], [1.8, 3.5, 3.94], [3.37, 0.75, 8.77], [6.97, 5.54, 2.99], [5.37, 3.18, 7.83], [7.15, 7.44, 9.05], [5.81, 3.09, 10.48], [9.74, 3.47, 3.63], [10.49, 4.47, 6.23], [9.25, 1.52, 6.56], [8.56, 8.47, 3.0], [0.96, 8.68, 3.04], [2.28, 5.2, 1.68], [7.22, 0.54, 3.96], [7.46, 6.23, 5.88], [8.48, 0.05, 0.89], [9.96, 7.1, 8.18], [10.6, 4.92, 10.08], [3.29, 9.26, 0.66], [8.92, 7.85, 0.31], [5.47, 0.88, 1.55], [1.96, 6.04, 8.19], [0.16, 9.4, 6.13], [7.42, 2.79, 1.95], [10.11, 5.77, 2.39], [2.57, 3.57, 7.07], [1.04, 0.08, 0.12], [6.74, 3.16, 4.88], [10.04, 6.96, 5.07], [5.83, 8.48, 5.13], [6.12, 8.56, 0.89], [4.49, 6.01, 0.13], [4.39, 1.66, 4.85], [8.33, 2.11, 9.69], [9.11, 10.1, 8.94], [1.05, 7.33, 0.34], [0.18, 2.87, 1.08], [3.75, 9.82, 3.27], [1.96, 1.0, 2.77], [7.72, 5.34, 0.5], [1.9, 8.86, 8.53], [4.36, 4.72, 5.1], [1.82, 0.81, 6.01], [2.72, 8.39, 5.8]], "Sn": [[0.96, 7.94, 4.9], [7.01, 1.5, 0.39], [3.19, 5.08, 3.51], [0.47, 2.26, 2.97]], "Zn": [[5.29, 7.02, 9.57], [1.45, 5.18, 6.53], [3.29, 7.57, 7.68], [2.56, 10.04, 9.88], [3.68, 4.26, 0.62], [8.48, 10.42, 2.8], [3.03, 0.37, 4.34], [0.81, 7.32, 9.21], [6.71, 10.17, 5.42], [5.72, 2.17, 6.25], [9.85, 3.16, 7.49], [9.17, 5.84, 6.75], [0.51, 5.07, 1.04], [4.37, 2.38, 9.33], [10.04, 10.79, 10.46], [8.03, 0.71, 8.07], [1.49, 1.91, 10.72], [2.04, 10.05, 2.0], [6.14, 4.45, 1.26], [5.1, 10.6, 8.32], [2.95, 2.83, 5.33], [1.98, 1.8, 7.77], [8.56, 4.46, 2.27], [10.65, 0.42, 5.64], [10.59, 5.16, 4.28], [8.24, 7.78, 4.81], [9.81, 3.16, 10.21], [1.97, 9.89, 6.94], [4.16, 8.26, 4.34], [6.95, 3.63, 8.91], [9.59, 8.87, 7.48], [6.32, 5.11, 4.78], [4.26, 4.64, 7.12], [4.92, 9.86, 1.68], [1.49, 4.36, 9.07]]}}, "density": {"method": "The volume that VASP's r²SCAN+rVV10 gave after the learned potential's quench.", "known_error": "It was 4% from the measured density (root mean square) in 45 oxide glasses and dense films.", "g_per_cm3": 6.0}, "thermal_conductivity": {"method": "Calculated by the harmonic theory of Allen and Feldman, in r²SCAN+rVV10 without spin, by our plane-wave PAW DFT code. That relaxed the cell's atoms again at its volume, to 0.003 eV/Å, and found its force constants by perturbation theory, at 500 eV and Γ. They were interpolated to 4×4×4 wavevectors, with the long-ranged forces of the Born charges. A mode's diffusivity sums its couplings to the others by the heat flux, and we gave that sum's delta function a Gaussian's standard deviation of 0.89 meV, which is four spacings of the lower half of the modes. The modes have Bose–Einstein statistics, and the structure is frozen at every temperature. Anharmonicity, the long free paths of sound waves, any electrons' heat and a film's interfaces are left out.", "known_error": "It usually reads low, and it failed its check on films. For about 55 bulk oxide glasses at room temperature, it gave a median 0.8 of the measured value, and 0.65 to 1.1 for eight in ten. About a quarter of those were measured as diffusivities, which we multiplied by our own heat capacities. For 19 oxide and nitride films the median was 0.8 too, but that range was 0.5 to 1.6, and it predicted the changes between one laboratory's films no better than assuming none. In–Zn and In–Ga–Zn oxides read 0.45 to 0.75, and no oxide of Hf or Zr could be checked. Other temperatures are nearly unchecked, and the cold values can be much lower still, as Si₃N₄'s was at 100 K.", "at_300_k_w_per_m_k": 0.817, "along_x_y_and_z_at_300_k_w_per_m_k": [0.802, 0.819, 0.829], "by_temperature_w_per_m_k": {"100 K": 0.482, "150 K": 0.62, "200 K": 0.713, "250 K": 0.775, "300 K": 0.817, "400 K": 0.867, "500 K": 0.893, "600 K": 0.909}}, "dielectric_response": {"method": "Perturbation theory in r²SCAN+rVV10 by our DFT code, on a shifted 2×2×2 mesh, with the ions' part from the harmonic modes at Γ. One soft mode can dominate that part in a cell.", "known_error": "These weren't themselves checked against measurements. In 356 oxide cells both constants were a median 2% above those of a method in VASP, whose static constant erred by about 25% against measured oxides. That one was 1.6 to 1.8 times too high for five of nine films with much La or Zr, and only 0.4 to 0.6 of the four highest measured constants, those of Nb₂O₅, SrTa₂O₆, LaLuO₃ and a bismuth borate.", "electronic_dielectric_constant": 4.36, "static_dielectric_constant": 13.4, "mean_born_charges_e": {"In": 3.14, "O": -2.09, "Sn": 3.84, "Zn": 2.13}}, "notes_on_the_results": {"remarks": ["2 of the 6 melts showed Bragg peaks at first, and ended amorphous only when cooled again, faster."]}, "run_times": ["r²SCAN+rVV10 relaxation, perturbation theory with a field and Allen–Feldman sums in our DFT code (102 atoms): 703 s on 16 vCPUs (AMD EPYC)."]}